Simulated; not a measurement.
{"formula": "NiCr5S8", "space_group": "P2/m", "property": "band gap", "method": {"name": "HSE06, without phonons or spin–orbit coupling", "program": "dft", "known_error": "In our tests HSE06 and r²SCAN disagreed on which magnets are half-metals, as on Co₂MnSi and Co₂FeSi, and we have no test of one spin's gap against measurement."}, "notes": ["HSE06 exaggerates a metal's splitting of the spins, and can make a half-metal of one that really has no such gap, or no moments.", "The calculation keeps the crystal's symmetry, so it could miss a gap that needs orbitals or charges to order, or atoms to pair.", "The remaining notes are on the crystal's structure and ground state.", "Without a U, r²SCAN can turn an insulating sulfide or selenide with moments into a metal, as r²SCAN did GaV₄S₈ in our tests, though most such metals had no gap in HSE06 either.", "r²SCAN can give a metal moments that are too large, or that the real one lacks, and can choose the wrong order.", "r²SCAN's large moments on Cr made several metals' volumes over 5% too large in our tests."], "caution": "The crystal's structure or ground state is in some doubt; see the notes after the results.", "values": {"band_gap_eV": 0.0, "gap_of_one_spin_eV": 2.24}, "structure": {"cell": {"a": 6.036, "b": 3.454, "c": 11.192, "beta": 91.24}, "sites": [["Ni", "1a", 0, 0, 0], ["Cr", "1h", 0.5, 0.5, 0.5], ["Cr", "2m", 0.0144, 0, 0.7429], ["Cr", "2n", 0.4855, 0.5, 0.77], ["S", "2m", 0.3227, 0, 0.8782], ["S", "2m", 0.3449, 0, 0.3659], ["S", "2n", 0.1565, 0.5, 0.1309], ["S", "2n", 0.1769, 0.5, 0.6296]], "relaxed_in": "r²SCAN", "starting_structure": "a calculated one from the Materials Project"}, "ground_state": {"method": "r²SCAN", "program": "dft", "energy_above_hull_meV_per_atom": 13, "band_gap_eV": 0.0, "magnetic_order": "ferrimagnetic", "kind_of_order_is_decided_in_this_method": false}, "notes_on_the_results": {"notes": ["It is a half-metal in HSE06: the minority spin has a gap of 2.24 eV, with the Fermi level about 1.7 eV above the gap's lower edge.", "In r²SCAN it is a half-metal too.", "The remaining notes are on the crystal's structure and ground state.", "The magnetic order is undecided, since the lowest states are too close to rank with confidence."]}, "run_times": {"this_property": ["HSE06 single point with band energies, 2 runs (14 atoms, 72 k-points, bands at 13 k-points, spin-polarised): 13 min each on 16 vCPUs (AMD EPYC).", "PBEsol+U single point, 6 runs (14 atoms, 18 k-points, spin-polarised): 9 to 20 s each on 4 vCPUs (AMD EPYC), summing to 93 s.", "PBEsol+U search for the lowest filling of the orbitals (14 atoms, 18 k-points, spin-polarised, light settings): 48 s on 4 vCPUs (AMD EPYC).", "Together these used 7.0 vCPU-hours."]}}